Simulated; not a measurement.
{"film": "amorphous In–Ga–Zn oxide (In:Ga:Zn = 1:3:6)", "defect": "one added F", "series": "Added F atoms in amorphous In–Ga–Zn oxide (In:Ga:Zn = 1:3:6), from site to site", "method": "Plane-wave PAW DFT in our DFT code, at the one k-point (¼, ¼, ¼) and at the film's own fixed lattice. r²SCAN found the structures, with the middle of a smooth cutoff at 330 eV in the searches and then at 540 eV. HSE06, DD-PBE0 and HISS are single points at those structures, at 510 eV. DD-PBE0 has 1/ε∞ = 0.288 of exact exchange, by the film's calculated ε∞, and HISS is a double range-separated hybrid. An even number of electrons was relaxed without spin, and then tested for a lower magnetic state in r²SCAN, but not in the hybrids. \"HSE06, relaxed\" is no single point, but has each structure converged again in HSE06. At each charge DFT relaxed starting structures about the site. Where a first round of those gave a form of the wanted sort, with an even number of electrons, a learned potential proposed more. The lowest form of that sort was taken, which needn't be the lowest in the cell. Where hops were searched, it then settled, step by step, into any lower minimum that it reaches with its charge kept, either over less than 0.2 eV or, if that minimum is no hop away, by a way no higher than its lowest hop. The film wasn't annealed about it. Only the ion F⁻ was searched, between the film's atoms or in the place of an O that it pushes out. The first starts lay within about 3.5 Å of the chosen O, and were followed wherever they relaxed to. A formation energy has the Fermi level at the same method's conduction edge, counts F from ½F₂ at rest, and has Kumagai and Oba's correction for a charge's images. The edges are from a 2×2×2 mesh through Γ. Electrons that spread over more than a quarter of the atoms are the band's, and give no value. Atoms' charges and spins, lengths and harmonic wavenumbers are r²SCAN's, the last with all but the defect's own atoms held. A free energy adds the ideal gases, those atoms' modes and an O₂'s spin states, less the chosen O's three modes for each O of the film that those atoms include or replace, and no other change in the film's vibrations or edges. To see whether the glass itself had relaxed, each of r²SCAN's forms was undone and relaxed, which can miss a gain. A form one hop away wasn't, and may include one. It's the end of a hop that was recorded, and others may end lower. In, Ga and Zn count as bonded to O, F or N within 2.65, 2.35 and 2.5 Å, and to Cl within 0.35 more. Two anions are bonded within 2.1 Å, or 2.3 with Cl. A metal's count of O leaves out an added O₂. Its bond to O is broken or made if it passes that length by 0.15 Å on both sides. Coordinates are in Å from the middle of the defect's anions, or from the O that has most of a lone hole, as are a form's distances to the chosen site and to other forms. The film's change leaves out any atom that is added or taken out, with its bonds.", "film's_making": "The film is modelled by 8 cubic, periodic and stoichiometric cells of 154 atoms, with no surface and no hydrogen of their own. A learned potential cooled each from a melt, at 10 K/ps from 1,900 to 700 K, at no pressure. r²SCAN relaxed the cells to zero pressure, though a cube keeps a shear stress of about 1 GPa, and aged them: it put a vacancy (neutral, and +2) or a proton at each O, or a hydride beside each metal atom, relaxed, undid that and relaxed again, and kept any form that was over 0.04 eV lower with no O–O or metal–metal bond. A wider search can still find lower ones. A sputtered or ALD film isn't made so, and its structure may differ.", "known_errors": "At 30 sites of ten such defects in three compositions, r²SCAN's search was repeated with up to twice the starts and other random shakes. Of their 55 forms, 51 kept their energy within 0.05 eV. The other four differed by 0.3 to 0.5 eV (20 to 35% of r²SCAN's mean gap), two each way, so a search can miss a lower form. In cells four times as large, relaxed again in r²SCAN at the lower cutoff and with no new search, 55 formation energies moved by 0.13 eV, and 39 levels by 0.12 (root mean squares; both about 9% of that gap). Those of charged added O, of two holes and of two trapped electrons moved by up to 0.5. At the same structures, 16 r²SCAN levels differed in VASP by 0.04 eV, and 47 formation energies by 0.08 (root mean squares; 3 and 6% of that gap).", "lab_check": "No energy or level of this defect in an amorphous film was compared with a measurement, so those and their trends with composition are unchecked. In crystals, the enthalpies of making ZnF₂ and GaF₃ from their metals' oxides and F₂, with O₂ given off, were compared with measured ones, at 298 K and with r²SCAN's harmonic modes. HSE06's were 2.5% off (0.05 eV for each F; a root mean square), within our bar of 0.2 eV, r²SCAN's and DD-PBE0's 3%, and HISS's 6%. HSE06's gap of amorphous InGaZnO₄ is 21% under measured ones, and DD-PBE0's and HISS's are 8 to 9% over.", "cell": {"atoms": "In7 Ga21 Zn42 O84", "side_Å": 12.38, "film's_density_g/cm³": 5.44}, "site": "cell 2, site 146, an O that was chosen at random, apart from its cell's others", "cell's_gap_eV": {"r²SCAN": 1.45, "HSE06": 2.64, "DD-PBE0": 3.71, "HISS": 3.54, "HSE06, relaxed": 2.67}, "calculated_static_permittivity_in_the_correction": 11.7, "charges": [{"charge": "−1", "starting_structures": "45", "it_is": "a fluoride ion", "its_anions": [{"atom": "F", "its_metals_(and_how_many_O_each_has)": "Ga at 1.91 Å (4 O), Ga at 2.02 Å (4 O)", "Bader_charge_e": -0.81}], "from_the_chosen_site_Å": 5.08, "film's_change": {"furthest_move": "O by 0.34 Å"}, "atoms_within_3.5_Å_xyz": "F 0.00 0.00 0.00; Ga 0.04 1.50 1.19; Ga -0.73 -0.97 -1.61; O -1.66 -1.98 -0.33; O 0.92 -1.64 -1.81; O 1.04 2.51 0.07; O -1.76 1.89 0.86; O 0.54 0.57 2.68; O -1.60 0.50 -2.28; O 1.46 -2.09 1.59; Ga 2.54 -0.95 -1.42; O 2.97 0.55 -0.56; In -0.52 -2.81 1.20; Ga 1.74 -0.79 2.85", "its_own_atoms'_wavenumbers_cm⁻¹": [474, 226, 189], "formation_energy_eV": {"r²SCAN": -3.4, "HSE06": -3.4, "DD-PBE0": -3.91, "HISS": -4.03, "HSE06, relaxed": -3.42}, "of_which_the_images'_correction_in_r²SCAN_eV": 0.12, "to_add_for_a_free_energy_eV": {"against": "1 bar of F₂", "100 °C": 0.33, "250 °C": 0.45}}], "note_on_the_runs": "A run of rough relaxations has up to four, with the time of all and the steps of the longest.", "run_times": ["rough r²SCAN relaxations of a search, in our DFT code, 13 runs (154 to 155 atoms): 67 to 787 s each on 4 vCPUs (AMD EPYC, Intel Xeon).", "relaxations with a learned potential, and not DFT (155 atoms): 5 s on one shared H100.", "r²SCAN relaxation and single point, in our DFT code (155 atoms): 291 s on 8 vCPUs (AMD EPYC 9755).", "single points in HSE06, DD-PBE0, HISS, with the search for lower states, in our DFT code (155 atoms): 38 s on one H100.", "HSE06 relaxation and single point, in our DFT code (155 atoms): 21 s on one H100.", "r²SCAN force constants by finite differences, in our DFT code, 2 runs (154 to 155 atoms): 149 to 396 s each on 8 vCPUs (AMD EPYC, AMD EPYC 9755).", "the molecule F₂ in each method, with its modes, in our DFT code (2 atoms): 238 s on 8 vCPUs (AMD EPYC 9755).", "rough r²SCAN relaxations of a search, in our DFT code (154 atoms): 44 s on 8 vCPUs (AMD EPYC).", "r²SCAN relaxation and single point, in our DFT code (154 atoms): 11 s on one H200.", "single points in HSE06, DD-PBE0, HISS, with the search for lower states, in our DFT code (154 atoms): 33 s on one H200.", "HSE06 relaxation and single point, in our DFT code (154 atoms): 37 s on one H200.", "single points in r²SCAN, HSE06, DD-PBE0, HISS, with the search for lower states, in our DFT code (154 atoms): 103 s on one H200.", "single points in HSE06, with the search for lower states, in our DFT code (154 atoms): 30 s on one H200."]}